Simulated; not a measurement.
{"formula": "Zn3Al2SeS5", "space_group": "R3", "property": "Pockels effect", "method": {"name": "r²SCAN perturbation theory for χ⁽²⁾, the Raman tensors, the Born charges and the vibrations at Γ, in a clamped cell at 0 K and at low optical frequency", "program": "The DFT code for χ⁽²⁾, the Raman tensors and the refractive indices for the vibrations, the Born charges and the clamped permittivity for the crystal's structure, with our own scripts for combining those by Veithen, Gonze and Ghosez's formula", "known_error": "In our tests on ten bulk crystals with gaps over 1.5 eV in r²SCAN, a main entry was typically 16% from the measured one and 0.6 to 1.3 times it, but three or four times off against films of AlN and GaN, and other entries were rougher."}, "notes": ["r is in Voigt's notation, with x along a and z along c. Symmetry gives the entries that aren't listed, and all change sign in the inverted crystal.", "Each largest value is over all polarisations of the light and directions of the field. The field's sense, which isn't given, is the one that makes r positive, and its parts' signs follow that.", "A field E changes the refractive index n by −n³rE/2.", "The remaining notes are on the crystal's structure and ground state.", "The gap in r²SCAN is typically 20 to 30% too narrow, by our tests."], "values": {"largest_r_pm_per_V": 1.33, "largest_n3r_pm_per_V": 15.3, "largest_n3r_over_the_permittivity_along_the_field_pm_per_V": 1.89, "of_the_largest_r": {"light_polarised": "at θ = 60° from z and φ = 4° from x", "field": "at θ = 72° from z and φ = −4° from x", "electrons_part_pm_per_V": 0.8, "ions_part_pm_per_V": 0.53, "clamped_permittivity_along_the_field": 8.06, "vibrations_that_give_most": [{"frequency_cm-1": 95, "part_pm_per_V": 0.29, "kinetic_energy": "51% on Zn, 37% on S and 11% on Al"}, {"frequency_cm-1": 282, "part_pm_per_V": 0.15, "kinetic_energy": "71% on S and 19% on Zn"}, {"frequency_cm-1": 226, "part_pm_per_V": 0.15, "kinetic_energy": "49% on Zn and 36% on S"}]}, "r_pm_per_V": {"r51": 0.92, "r13": 0.78, "r33": -0.71, "r11": 0.62, "r41": 0.12, "r22": -0.04}, "electrons_parts_pm_per_V": {"r51": 0.59, "r13": 0.6, "r33": -0.49, "r11": 0.31, "r41": 0.0, "r22": 0.01}, "ions_parts_pm_per_V": {"r51": 0.33, "r13": 0.18, "r33": -0.22, "r11": 0.31, "r41": 0.12, "r22": -0.05}, "refractive_indices_for_light_polarised": {"across c": 2.25, "along c": 2.261}}, "structure": {"cell": {"a": 6.637, "c": 18.379}, "sites": [["Zn", "9b", 0.0062, 0.3238, 0], ["Al", "3a", 0, 0, 0.165], ["Al", "3a", 0, 0, 0.5028], ["Se", "3a", 0, 0, 0.9435], ["S", "3a", 0, 0, 0.2894], ["S", "3a", 0, 0, 0.6277], ["S", "9b", 0.0244, 0.336, 0.1271]], "relaxed_in": "r²SCAN", "starting_structure": "a calculated one, made by putting other elements into a structure from the Materials Project or the Crystallography Open Database and relaxing it with the learned potential PET-OMat"}, "ground_state": {"method": "r²SCAN", "program": "dft", "energy_above_hull_meV_per_atom": 28, "magnetic_order": "none"}, "notes_on_the_results": {"notes": ["The electrons' response keeps r²SCAN's own gap, which is about 3.0 eV on its k-mesh, though a mesh can miss the band edges. The cell is clamped, as above its acoustic resonances, so the part that a piezoelectric strain adds is left out.", "The product n³r is largest for about the same light and field as r.", "The ratio of n³r to the clamped permittivity along the field is largest for about the same light and field as r.", "The structure was relaxed with older ones. The vibrations and the Born charges have the older ones too."]}, "run_times": {"this_property": ["r²SCAN DFPT Γ-point phonons, permittivity and Born charges with their ground state (11 atoms, 4×4×4 k-mesh, further k-points of its own for the field's response): 40 s on 16 vCPUs (AMD EPYC).", "r²SCAN DFPT Raman tensors and χ⁽²⁾ with their ground state (11 atoms, 4×4×4 k-mesh, further k-points of its own for the field's response): 6.9 min on 16 vCPUs (Intel Xeon).", "Together these used 2.0 vCPU-hours."]}}